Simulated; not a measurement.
{"formula": "K2CuP", "space_group": "Cmcm", "property": "effective masses", "method": {"name": "r²SCAN+rVV10 without spin–orbit coupling or phonons, as the bare bands' conductivity masses, averaged over each edge's carriers at 300 K", "program": "The DFT code and BoltzTraP2 26.3.1", "known_error": "We have no test on bands as narrow as its holes', whose masses depend strongly on the functional, and whose real carriers often hop as small polarons, while in our tests the electrons' masses of 12 semiconductors were 8% off HSE06's."}, "notes": ["A carrier's mass is the harmonic mean over directions.", "The distance to the next band is the least at one k-point, among the states within 0.1 eV of the edge.", "Coordinates of k are in the reciprocal axes of the conventional cell.", "The remaining notes are on the crystal's structure and ground state.", "The gap in r²SCAN+rVV10 is typically 20 to 30% too narrow, by our tests."], "structure": {"cell": {"a": 9.767, "b": 7.371, "c": 5.651}, "sites": [["K", "8g", 0.1684, 0.3571, 0.25], ["Cu", "4a", 0, 0, 0], ["P", "4c", 0, 0.7668, 0.25]], "relaxed_in": "r²SCAN+rVV10", "starting_structure": "a calculated one from the Materials Project"}, "values": {"electron_mass_mₑ": 0.41, "electron_masses_by_direction_mₑ": {"along c": 0.21, "along a": 0.76, "along b": 0.83}, "electron_density_of_states_mass_mₑ": 0.49, "effective_density_of_conduction_states_at_300_K_per_cm3": 8.6e+18, "conduction_bottom_at": "Γ", "distance_to_the_next_conduction_band_eV": 0.49, "hole_mass_mₑ": 3.1, "hole_masses_by_direction_mₑ": {"along c": 2.5, "along b": 2.8, "along a": 5.0}, "hole_density_of_states_mass_mₑ": 2.8, "effective_density_of_valence_states_at_300_K_per_cm3": 1.2e+20, "valence_top_at": "zone-boundary point k = (1, 0, 0)", "distance_to_the_next_valence_band_eV": 0.22}, "ground_state": {"method": "r²SCAN+rVV10", "program": "dft", "energy_above_hull_meV_per_atom": 0, "magnetic_order": "none"}, "run_times": {"this_property": ["r²SCAN+rVV10 single point with band energies (8 atoms, 48 k-points, bands at 48 k-points): 12 s on 4 vCPUs (AMD EPYC).", "r²SCAN+rVV10 single point with band energies, 5 runs (8 atoms, 48 k-points): from 7 s (bands at 284 k-points) to 10 s (bands at 320 k-points) on 16 vCPUs (AMD EPYC), summing to 42 s.", "BoltzTraP2, band interpolation and Boltzmann transport (8 atoms, 3 bands, 760 irreducible k-points): 19 s on 4 vCPUs (Intel Xeon).", "Together these used 13 vCPU-minutes."]}}